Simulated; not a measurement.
{"formula": "RbAc2CuS4", "space_group": "Cmcm", "property": "electric field gradients and quadrupole couplings", "method": {"name": "r²SCAN+rVV10", "program": "dft", "known_error": "In our tests on 74 crystals, 83 quadrupole couplings of various elements lay typically 10% from the measured ones, and within 25% four times in five, though small ones can be far off."}, "notes": ["The gradients are for atoms at rest. Vzz is the tensor's principal value of largest size. A coupling is the size of eQVzz/h, for the isotope's tabulated quadrupole moment Q (Stone, IAEA, INDC(NDS)-0833, 2021). A site's number counts its element's sites in the structure's order.", "We haven't compared a gradient at Ac with measurement, so the known error doesn't cover it.", "The values leave out spin–orbit coupling.", "The remaining notes are on the crystal's structure and ground state.", "r²SCAN+rVV10 puts Cu's and Ag's filled d levels too high, so such a compound's gap is typically 0.6 to 1.1 eV too narrow, and can close."], "values": {"sites": {"Rb": {"Vzz_1e21_V_per_m2": -1.71, "asymmetry": 0.5, "isotope": "87Rb", "quadrupole_coupling_size_MHz": 5.53, "highest_NQR_line_MHz": 2.88}, "Cu": {"Vzz_1e21_V_per_m2": -0.85, "asymmetry": 0.47, "Vzz_axis": "along a", "isotope": "63Cu", "quadrupole_coupling_size_MHz": 4.53, "highest_NQR_line_MHz": 2.35}, "Ac": {"Vzz_1e21_V_per_m2": 3.11, "asymmetry": 0.18}, "S1": {"Vzz_1e21_V_per_m2": -0.77, "asymmetry": 0.39, "isotope": "33S", "quadrupole_coupling_size_MHz": 1.29, "highest_NQR_line_MHz": 0.659}, "S2": {"Vzz_1e21_V_per_m2": 7.03, "asymmetry": 0.72, "isotope": "33S", "quadrupole_coupling_size_MHz": 11.8, "highest_NQR_line_MHz": 6.39}, "S3": {"Vzz_1e21_V_per_m2": 3.81, "asymmetry": 0.4, "isotope": "33S", "quadrupole_coupling_size_MHz": 6.39, "highest_NQR_line_MHz": 3.28}}}, "structure": {"cell": {"a": 4.263, "b": 14.64, "c": 14.466}, "sites": [["Rb", "4c", 0, 0.1035, 0.25], ["Cu", "4c", 0, 0.8321, 0.25], ["Ac", "8f", 0, 0.3653, 0.0603], ["S", "4a", 0, 0, 0], ["S", "4c", 0, 0.422, 0.25], ["S", "8f", 0, 0.2614, 0.6186]], "relaxed_in": "r²SCAN+rVV10", "starting_structure": "a calculated one from the Alexandria database"}, "ground_state": {"method": "r²SCAN+rVV10", "program": "dft", "energy_above_hull_meV_per_atom": 27, "magnetic_order": "none"}, "notes_on_the_results": {"notes": ["By Löwdin's projections, Cu's d orbitals hold 9.78 electrons, and dxy + dx²−y² − (dxz + dyz)/2 − dz² is −0.04, with z along the axis of Vzz. These counts move charge from anions to cations, so they compare only between sites with like neighbours, and to about 0.03 electron. A positive imbalance makes Vzz more positive, but uneven p orbitals, which aren't counted, often outweigh it."]}, "run_times": {"this_property": ["r²SCAN+rVV10 single point with electric field gradients (16 atoms, 96 k-points): 17 s on 16 vCPUs (AMD EPYC).", "r²SCAN+rVV10 single point (16 atoms, 96 k-points): 20 s on 16 vCPUs (AMD EPYC).", "Together these used 9.9 vCPU-minutes."]}}